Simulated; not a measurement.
{"formula": "Sr2CuRuO6", "space_group": "I4/m", "property": "a calculation that gave no result", "of": {"calculation": "magnetocrystalline anisotropy", "settings": {"functional": "r2SCAN", "self-consistent": false}}, "method": {"name": "magnetocrystalline anisotropy, for the crystal as relaxed in r²SCAN+U (U = 3 eV on Cu)", "program": "dft"}, "notes": ["The remaining notes are on the crystal's structure and ground state.", "r²SCAN+U can choose the wrong magnetic order, or give one to a crystal that really has none.", "With a U, an order of the d orbitals can distort a crystal far more than it really does."], "caution": "The crystal's structure or ground state is in some doubt; see the notes after the results.", "structure": {"cell": {"a": 5.344, "c": 8.506}, "sites": [["Sr", "4d", 0, 0.5, 0.25], ["Cu", "2a", 0, 0, 0], ["Ru", "2b", 0, 0, 0.5], ["O", "4e", 0, 0, 0.2728], ["O", "8h", 0.1992, 0.3076, 0]], "relaxed_in": "r²SCAN+U (U = 3 eV on Cu)", "starting_structure": "a calculated one from the Open Quantum Materials Database"}, "ground_state": {"method": "r²SCAN+U", "program": "dft", "energy_above_hull_meV_per_atom": 15, "magnetic_order": "ferrimagnetic"}, "notes_on_the_results": {"notes": ["The anisotropy is not settled, since the spins' response to spin–orbit coupling comes out unstable. An unstable response may be the method's fault, or the calculated collinear order may be no minimum.", "The remaining notes are on the crystal's structure and ground state.", "The crystal's relaxation began in space group R-3 with 10 atoms in the primitive cell, and didn't keep that symmetry, though it ended within 0.03 Å of some that it had lacked.", "The Cu and Ru ions lie on a symmetry axis and, by a rough count from the net moment, may have their d level partly filled, and no run started from a Jahn–Teller distortion that alternates from ion to ion. So r²SCAN+U could have missed a gap that needs such a distortion, or an order of the orbitals or charges.", "The crystal comes out as a metal with its U, which suits insulators: a U favours moments, and an order of charges or orbitals that would open a gap can be missed.", "The ground state leaves out spin–orbit coupling, which is strong on Ru, and can change or remove the moments, and with them the order and any gap."]}, "run_times": {"this_calculation": ["r²SCAN single point with force-theorem magnetic anisotropy, stopped by an error, 3 runs (10 atoms, 7×7×7 k-mesh, spin-polarised): 24 to 46 s each on 16 vCPUs (AMD EPYC), summing to 96 s."]}}